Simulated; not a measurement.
{"formula": "Na4EuGe2Te6", "space_group": "C2", "property": "band gap", "method": {"name": "HSE06, without phonons or spin–orbit coupling", "program": "our DFT code", "known_error": "In our tests on three rock-salt chalcogenides of divalent europium, HSE06's gap was 1 to 1.5 eV narrower than the measured one, and we have no test on its other compounds."}, "notes": ["Whether the gap is direct is judged in the zone of the magnetic cell, which is twice as large as the crystal's primitive cell and folds its bands.", "With divalent europium this gap depends on the code: VASP's is usually about 0.3 eV narrower than our DFT code's.", "Spin–orbit coupling, which is left out, may narrow this gap.", "In our tests on 257 tellurides, it took 0.2 eV off the gap in the median, and up to 0.6.", "HSE06 with spin–orbit coupling isn't set up here for magnets.", "The remaining notes are on the crystal's structure and ground state.", "r²SCAN can make the volume of a compound of divalent Eu 5% too small.", "r²SCAN puts europium's filled 4f states too high, so the real gap may be much wider than r²SCAN's.", "The ground state's band edges weren't searched for again with spin–orbit coupling, so its gap with that may be too wide. The ground state's two gaps alone don't show whether spin–orbit coupling has inverted the bands.", "r²SCAN+rVV10 can choose the wrong magnetic order, or give one to a crystal that really has none."], "values": {"band_gap_eV": 1.55, "gap_type": "indirect", "least_direct_gap_eV": 1.59, "band_gap_with_spin_orbit_eV": null}, "structure": {"cell": {"a": 7.644, "b": 13.23, "c": 8.425, "beta": 107.56}, "sites": [["Na", "2a", 0, -0.0014, 0], ["Na", "2a", 0, 0.3334, 0], ["Na", "2a", 0, 0.6676, 0], ["Na", "2b", 0, 0.5, 0.5], ["Eu", "2b", 0, 0.8332, 0.5], ["Ge", "4c", 0.0503, 0.1664, 0.6527], ["Te", "4c", 0.2411, 0.1662, 0.2521], ["Te", "4c", 0.2433, 0.3284, 0.7477], ["Te", "4c", 0.2445, 0.0049, 0.7489]], "relaxed_in": "r²SCAN+rVV10", "starting_structure": "a guess, made by putting other elements into another crystal's structure, and relaxing or resizing it with learned potentials"}, "ground_state": {"method": "r²SCAN+rVV10", "program": "our DFT code", "energy_above_hull_meV_per_atom": 0, "band_gap_eV": 0.25, "band_gap_with_spin_orbit_eV": 0.08, "magnetic_order": "antiferromagnetic"}, "notes_on_the_results": {"notes": ["The remaining notes are on the crystal's structure and ground state.", "The spins lie 7.6 Å or more apart and hardly couple, so they would be paramagnetic at all but the lowest temperatures."]}, "run_times": {"this_property": ["Our DFT code, HSE06 single point with band energies (26 atoms, 12 k-points, bands at 9 k-points, spin-polarised): 3.9 min on 32 vCPUs (Intel Xeon)."]}}